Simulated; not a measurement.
{"material": "amorphous Al₀.₆Ti₀.₄O₁.₇ on monolayer MoTe₂", "family": "amorphous insulators on monolayer channels", "design": {"channel": "MoTe2", "host": "Al", "guest": "Ti", "share": 0.4, "nitrogen": 0}, "what": "one periodic stack of amorphous Al₀.₆Ti₀.₄O₁.₇ and monolayer MoTe₂, with two interfaces", "formula": "Al34Mo12Ti23H8O101Te24", "method": "A stack is periodic, with one perfect trigonal prismatic sheet of 12 formula units between the two faces of a film of the insulator. The film was melted and quenched alone by the learned potential PET-MAD, with every mass set to 25 u, and four hydrogens on each face, which extra anions balance (two H₂O in an oxide). Restraints kept it within 21 Å, the anions apart, and each hydrogen on an anion near its face. That potential, with D3's dispersion, laid the sheet on the film and set the stack's height. Then r²SCAN+rVV10 relaxed its atoms for up to about eight steps at Γ, and r²SCAN at one other k-point lined up the sheet and the film's middle by the potentials at their atoms. The insulator's edges are medians over 6 cells of the glass alone, which PET-MAD quenched and r²SCAN relaxed. They are from PBE0 with 1/ε∞ of exact exchange, in one snapshot of PET-MAD's zero-point and 300 K vibrations. The sheet is cut from the 2H crystal, as r²SCAN+rVV10 relaxes that. Its edges are the free sheet's in HSE06, each moved as spin–orbit coupling moves r²SCAN's. The code is our DFT code, but for the crystal, the spin–orbit shifts and the glass's ε∞, which are VASP's.", "check_against_measurements": {"summary": "This method failed its check, against 20 barriers for holes by photoemission on MoS₂ and WS₂ of one or more layers. A change of insulator was 1.31 eV off (root mean square), where 0.5 was allowed and predicting no change gives 1.28. The values were 1.0 eV off, and the worst, one each of TiO₂ and ZnO, 2.5 eV. Three changes of channel on silica were 0.95 eV off, against 0.57. Six conduction edges by internal photoemission were from 0.4 eV too low to 1.4 eV too high. These figures are from before hydrogen was tethered to the anions in the melt. The channel's gap, which the barrier for electrons subtracts, is unchecked, as are the density, the permittivity and the bonds.", "properties": {}}, "caveats": ["The barriers rest on the dipoles of the film's faces, which the potential and the assumed amount of hydrogen set, and the standard errors leave that out. The potential feels no long-range field, and nothing keeps a film unpolarised. So a stack's barriers are for the film's middle, between faces whose own can differ by 2 eV. An insulator that is grown on a sheet may meet it quite differently, and its screening of the sheet's gap isn't included.", "A stack has a gap if r²SCAN gives it over 0.3 eV at its one k-point. The others are averaged in, and the mean is unsound if they are the majority.", "By our own rule, a cell is partly crystallised if its cations' strongest Bragg peak is over half a perfect crystal's. Glassy ones have 0.15 to 0.4 of it, and some lie between.", "The hybrid's gaps of these glasses can miss those of real films by about 2 eV either way. Silica's is 9.9 eV against a measured 8.9 (Afanas'ev and Stesmans, 2000).", "The quick quench leaves defects in some films, such as molecules of water, or silicon with under four anions."], "this_stack": {"electron_barrier_ev": 0.592, "hole_barrier_ev": 3.888, "r2scan_gap_at_one_k_point_ev": 0.787}, "mean_of_all_stacks": {"electron_barrier_ev": 0.632, "hole_barrier_ev": 3.848, "percent_with_a_gap": 100.0}, "partly_crystallised": false, "strongest_bragg_peak_of_the_cations": 0.179, "closest_pair_across_without_hydrogen": {"atoms": "Te–O", "angstrom": 3.22}, "hydrogens_on_no_anion": 0, "oxygens_with_two_or_more_hydrogens": 0, "quench_ps": 13.8, "structure_from_learned_potential": {"lattice_angstrom": [[12.271, 0.0, 0.0], [-6.135, 10.627, 0.0], [0.0, 0.0, 26.38]], "sites_fractional": [["Mo", 0.1511, 0.6578, 0.0601], ["Te", 0.8172, 0.3224, 0.9915], ["Te", 0.8173, 0.3247, 0.1274], ["Mo", 0.3168, 0.9897, 0.0606], ["Te", 0.985, 0.6587, 0.9916], ["Te", 0.982, 0.6549, 0.1269], ["Mo", 0.1501, 0.1577, 0.0607], ["Te", 0.8173, 0.824, 0.9913], ["Te", 0.8151, 0.8228, 0.1272], ["Mo", 0.3177, 0.4906, 0.0599], ["Te", 0.9848, 0.1568, 0.9916], ["Te", 0.9829, 0.1571, 0.1283], ["Mo", 0.4843, 0.8237, 0.0603], ["Te", 0.151, 0.4908, 0.992], ["Te", 0.1507, 0.4907, 0.1279], ["Mo", 0.4834, 0.324, 0.06], ["Te", 0.1489, 0.9905, 0.9934], ["Te", 0.1501, 0.9903, 0.1284], ["Mo", 0.6499, 0.6566, 0.0591], ["Te", 0.3161, 0.3227, 0.9917], ["Te", 0.3176, 0.3242, 0.1283], ["Mo", 0.8169, 0.9908, 0.0596], ["Te", 0.4834, 0.6575, 0.9913], ["Te", 0.4841, 0.6567, 0.1278], ["Mo", 0.6506, 0.1567, 0.0601], ["Te", 0.3178, 0.8232, 0.9925], ["Te", 0.317, 0.8234, 0.1285], ["Mo", 0.8165, 0.4901, 0.0587], ["Te", 0.4841, 0.157, 0.9924], ["Te", 0.484, 0.1573, 0.1281], ["Mo", 0.983, 0.8234, 0.0603], ["Te", 0.6491, 0.4898, 0.9909], ["Te", 0.651, 0.4905, 0.1273], ["Mo", 0.984, 0.3235, 0.0599], ["Te", 0.6498, 0.9897, 0.9914], ["Te", 0.6503, 0.9907, 0.1281], ["Ti", 0.2073, 0.1066, 0.5232], ["O", 0.6532, 0.0275, 0.678], ["Al", 0.148, 0.8601, 0.5529], ["O", 0.5732, 0.8499, 0.3422], ["Ti", 0.2547, 0.8584, 0.6632], ["O", 0.278, 0.6434, 0.3265], ["Al", 0.1713, 0.3255, 0.408], ["O", 0.0484, 0.0239, 0.3121], ["O", 0.8356, 0.6222, 0.7925], ["Ti", 0.4202, 0.9926, 0.5701], ["O", 0.327, 0.8704, 0.3552], ["Al", 0.2564, 0.3101, 0.5942], ["O", 0.6545, 0.6331, 0.6913], ["Al", 0.5677, 0.1623, 0.4187], ["Al", 0.8999, 0.7312, 0.3663], ["O", 0.932, 0.8735, 0.2492], ["Al", 0.8349, 0.5027, 0.7532], ["O", 0.5269, 0.4434, 0.3297], ["O", 0.1042, 0.8032, 0.2271], ["O", 0.1925, 0.002, 0.3866], ["O", 0.2056, 0.2964, 0.6572], ["Ti", 0.7958, 0.5156, 0.5629], ["Ti", 0.453, 0.6074, 0.4546], ["O", 0.9287, 0.4326, 0.7551], ["Ti", 0.0002, 0.5776, 0.656], ["O", 0.8085, 0.7614, 0.6072], ["Al", 0.3099, 0.7133, 0.5537], ["O", 0.076, 0.8838, 0.6061], ["O", 0.0491, 0.1493, 0.4024], ["Ti", 0.0067, 0.375, 0.7123], ["O", 0.7088, 0.37, 0.3044], ["O", 0.4823, 0.5044, 0.5034], ["O", 0.3533, 0.2507, 0.5649], ["O", 0.2815, 0.8875, 0.4501], ["Al", 0.8902, 0.1009, 0.3971], ["O", 0.2578, 0.0133, 0.7994], ["O", 0.3457, 0.5394, 0.7069], ["O", 0.8171, 0.8054, 0.4948], ["O", 0.4439, 0.4226, 0.7337], ["Ti", 0.5076, 0.349, 0.6038], ["O", 0.4957, 0.0536, 0.8448], ["Al", 0.6356, 0.8023, 0.815], ["Al", 0.9455, 0.7752, 0.4874], ["O", 0.278, 0.9497, 0.9014], ["O", 0.2628, 0.4325, 0.5577], ["O", 0.9139, 0.3839, 0.6525], ["Al", 0.2836, 0.3707, 0.7178], ["O", 0.1216, 0.1817, 0.5586], ["Ti", 0.8172, 0.3129, 0.3433], ["Al", 0.3991, 0.7723, 0.357], ["O", 0.1719, 0.1081, 0.8813], ["O", 0.873, 0.5822, 0.6928], ["Al", 0.6459, 0.2531, 0.5226], ["Ti", 0.9205, 0.3045, 0.468], ["O", 0.9978, 0.3293, 0.5489], ["O", 0.7821, 0.5754, 0.3692], ["O", 0.7572, 0.9659, 0.4284], ["O", 0.0804, 0.9473, 0.5079], ["O", 0.5606, 0.0172, 0.4419], ["O", 0.1092, 0.3552, 0.465], ["O", 0.8492, 0.1506, 0.601], ["Ti", 0.7598, 0.8322, 0.5505], ["O", 0.8279, 0.6082, 0.5097], ["O", 0.4199, 0.0043, 0.6383], ["Al", 0.4349, 0.1092, 0.6927], ["O", 0.6018, 0.6947, 0.4187], ["Ti", 0.1022, 0.9031, 0.2793], ["O", 0.2446, 0.8045, 0.5894], ["O", 0.4885, 0.2459, 0.653], ["O", 0.7937, 0.9194, 0.6589], ["O", 0.6798, 0.4868, 0.6176], ["O", 0.7637, 0.1755, 0.3076], ["O", 0.1281, 0.4104, 0.3685], ["Al", 0.8049, 0.0676, 0.6608], ["Ti", 0.6915, 0.8336, 0.3816], ["O", 0.4136, 0.7492, 0.4235], ["Ti", 0.9313, 0.8018, 0.8076], ["O", 0.2597, 0.2677, 0.3668], ["O", 0.1293, 0.5341, 0.6772], ["O", 0.5677, 0.6492, 0.7858], ["O", 0.5256, 0.2138, 0.4735], ["O", 0.129, 0.3491, 0.738], ["O", 0.1755, 0.5937, 0.5189], ["O", 0.9096, 0.9828, 0.5692], ["O", 0.0388, 0.0408, 0.6711], ["Ti", 0.4638, 0.3301, 0.4851], ["O", 0.676, 0.4257, 0.7304], ["Al", 0.1437, 0.1056, 0.3652], ["Ti", 0.6494, 0.427, 0.3615], ["O", 0.0417, 0.785, 0.3294], ["O", 0.3479, 0.4708, 0.4147], ["Al", 0.6749, 0.0074, 0.3028], ["Al", 0.7141, 0.5345, 0.6796], ["O", 0.02, 0.9121, 0.7604], ["Al", 0.4109, 0.3925, 0.3756], ["O", 0.953, 0.5874, 0.5933], ["O", 0.7436, 0.2117, 0.485], ["Al", 0.6781, 0.6042, 0.8102], ["Al", 0.5301, 0.3621, 0.7646], ["O", 0.3463, 0.6446, 0.6058], ["Ti", 0.1738, 0.852, 0.4], ["O", 0.8147, 0.8097, 0.3462], ["O", 0.5184, 0.3857, 0.4203], ["O", 0.4621, 0.0042, 0.7362], ["O", 0.4731, 0.1308, 0.3649], ["O", 0.3424, 0.7844, 0.6896], ["O", 0.1966, 0.1881, 0.7421], ["O", 0.5904, 0.824, 0.8745], ["O", 0.8805, 0.2405, 0.401], ["O", 0.5711, 0.1166, 0.5585], ["Ti", 0.1235, 0.546, 0.3551], ["Ti", 0.4066, 0.0159, 0.3164], ["O", 0.7518, 0.9472, 0.2586], ["O", 0.9866, 0.783, 0.4225], ["Ti", 0.5391, 0.9045, 0.7156], ["Al", 0.6728, 0.7608, 0.6509], ["O", 0.951, 0.4602, 0.4702], ["Al", 0.4224, 0.0619, 0.7908], ["O", 0.8917, 0.1306, 0.4914], ["O", 0.5433, 0.7531, 0.6886], ["O", 0.4356, 0.4501, 0.6143], ["O", 0.819, 0.0148, 0.3407], ["Al", 0.1852, 0.981, 0.8603], ["O", 0.7842, 0.3537, 0.5612], ["Al", 0.9584, 0.1459, 0.5539], ["O", 0.1234, 0.6512, 0.41], ["Ti", 0.9557, 0.9197, 0.6257], ["O", 0.9605, 0.4587, 0.3268], ["O", 0.0678, 0.7377, 0.5078], ["O", 0.4622, 0.2002, 0.7548], ["O", 0.6977, 0.3056, 0.3931], ["O", 0.6761, 0.9245, 0.5298], ["Al", 0.2995, 0.628, 0.6709], ["O", 0.6155, 0.8986, 0.7721], ["O", 0.5942, 0.3676, 0.5389], ["Al", 0.1771, 0.0345, 0.7446], ["O", 0.5274, 0.9961, 0.286], ["Ti", 0.7111, 0.037, 0.4833], ["Al", 0.8798, 0.308, 0.5941], ["O", 0.2704, 0.0107, 0.2814], ["O", 0.2923, 0.0161, 0.5453], ["Al", 0.5077, 0.6015, 0.723], ["O", 0.4157, 0.8646, 0.5254], ["O", 0.5909, 0.446, 0.8207], ["O", 0.2946, 0.215, 0.4714], ["Al", 0.8808, 0.9416, 0.2983], ["O", 0.2619, 0.0037, 0.6969], ["Al", 0.0766, 0.6167, 0.475], ["O", 0.9325, 0.1878, 0.697], ["O", 0.7696, 0.7748, 0.828], ["O", 0.5955, 0.7112, 0.5873], ["O", 0.1042, 0.7359, 0.681], ["Al", 0.4171, 0.876, 0.458], ["O", 0.0363, 0.8414, 0.8581], ["Al", 0.0786, 0.1848, 0.6996], ["Al", 0.1473, 0.4363, 0.523], ["O", 0.4076, 0.657, 0.5131], ["Ti", 0.443, 0.5748, 0.5678], ["H", 0.8836, 0.8104, 0.2244], ["H", 0.7404, 0.4206, 0.2743], ["H", 0.0501, 0.7139, 0.2312], ["H", 0.7258, 0.9168, 0.2246], ["H", 0.1763, 0.168, 0.8569], ["H", 0.4342, 0.0007, 0.8697], ["H", 0.5565, 0.8798, 0.8728], ["H", 0.3396, 0.0251, 0.9181]]}, "structure_after_r2scan": {"lattice_angstrom": [[12.271, 0.0, 0.0], [-6.135, 10.627, 0.0], [0.0, 0.0, 26.38]], "sites_fractional": [["Mo", 0.1164, 0.633, 0.0686], ["Te", 0.7813, 0.2989, 0.9995], ["Te", 0.7817, 0.3001, 0.137], ["Mo", 0.2804, 0.9642, 0.0685], ["Te", 0.9479, 0.6327, 0.0005], ["Te", 0.945, 0.6302, 0.1346], ["Mo", 0.1154, 0.1341, 0.0677], ["Te", 0.7814, 0.7997, 0.9992], ["Te", 0.7789, 0.7986, 0.1346], ["Mo", 0.2803, 0.4654, 0.0682], ["Te", 0.9484, 0.1342, 0.9995], ["Te", 0.948, 0.1331, 0.1358], ["Mo", 0.4486, 0.8, 0.0677], ["Te", 0.1148, 0.4667, 0.9999], ["Te", 0.1149, 0.4663, 0.1369], ["Mo", 0.4474, 0.302, 0.0687], ["Te", 0.1143, 0.966, 0.0], ["Te", 0.1158, 0.9689, 0.1358], ["Mo", 0.6139, 0.6314, 0.0674], ["Te", 0.2813, 0.3001, 0.9994], ["Te", 0.2802, 0.2997, 0.1368], ["Mo", 0.7807, 0.9667, 0.0673], ["Te", 0.4471, 0.6323, 0.9994], ["Te", 0.4479, 0.6327, 0.1358], ["Mo", 0.6173, 0.1334, 0.0687], ["Te", 0.2812, 0.7985, 0.9998], ["Te", 0.2835, 0.7995, 0.1368], ["Mo", 0.7778, 0.4632, 0.0677], ["Te", 0.45, 0.1351, 0.0024], ["Te", 0.4483, 0.1333, 0.1364], ["Mo", 0.9482, 0.801, 0.0682], ["Te", 0.6132, 0.4652, 0.9991], ["Te", 0.614, 0.4665, 0.1366], ["Mo", 0.948, 0.3009, 0.0683], ["Te", 0.6144, 0.967, 0.9992], ["Te", 0.6147, 0.9657, 0.1362], ["Ti", 0.2125, 0.1104, 0.5209], ["O", 0.6628, 0.0341, 0.6769], ["Al", 0.1565, 0.8619, 0.5538], ["O", 0.5798, 0.8533, 0.3408], ["Ti", 0.2698, 0.8665, 0.6655], ["O", 0.2849, 0.6463, 0.3251], ["Al", 0.179, 0.3311, 0.4062], ["O", 0.0543, 0.0264, 0.3093], ["O", 0.8448, 0.6314, 0.7891], ["Ti", 0.4266, 0.9974, 0.5688], ["O", 0.3342, 0.8745, 0.3526], ["Al", 0.2654, 0.315, 0.592], ["O", 0.6635, 0.6381, 0.6885], ["Al", 0.5721, 0.1662, 0.4156], ["Al", 0.9087, 0.7365, 0.365], ["O", 0.9325, 0.8627, 0.2501], ["Al", 0.8454, 0.5107, 0.7517], ["O", 0.5353, 0.4505, 0.328], ["O", 0.1102, 0.7935, 0.2299], ["O", 0.1996, 0.0097, 0.385], ["O", 0.2176, 0.3058, 0.655], ["Ti", 0.8068, 0.5218, 0.5615], ["Ti", 0.4603, 0.6122, 0.4529], ["O", 0.9416, 0.4434, 0.753], ["Ti", 0.0114, 0.5848, 0.6548], ["O", 0.812, 0.7667, 0.6041], ["Al", 0.3176, 0.7188, 0.5524], ["O", 0.0759, 0.8851, 0.6028], ["O", 0.0555, 0.1554, 0.3993], ["Ti", 0.0162, 0.3816, 0.711], ["O", 0.7148, 0.3743, 0.3015], ["O", 0.4901, 0.5102, 0.5011], ["O", 0.362, 0.2559, 0.5625], ["O", 0.2894, 0.8941, 0.4472], ["Al", 0.8969, 0.1071, 0.3925], ["O", 0.2698, 0.0203, 0.7991], ["O", 0.357, 0.5457, 0.7052], ["O", 0.824, 0.8099, 0.4924], ["O", 0.4553, 0.4287, 0.7318], ["Ti", 0.5172, 0.3549, 0.6012], ["O", 0.5099, 0.0648, 0.8435], ["Al", 0.6445, 0.8089, 0.8145], ["Al", 0.9553, 0.7829, 0.4861], ["O", 0.2912, 0.9628, 0.9007], ["O", 0.2712, 0.4376, 0.5557], ["O", 0.9242, 0.3909, 0.6509], ["Al", 0.2953, 0.3772, 0.716], ["O", 0.1291, 0.1875, 0.5565], ["Ti", 0.8217, 0.3164, 0.3404], ["Al", 0.4059, 0.7765, 0.355], ["O", 0.1503, 0.0938, 0.8751], ["O", 0.8833, 0.5895, 0.6907], ["Al", 0.6535, 0.2593, 0.5204], ["Ti", 0.9283, 0.31, 0.4655], ["O", 0.0057, 0.3355, 0.5474], ["O", 0.7911, 0.5799, 0.3674], ["O", 0.7663, 0.9743, 0.4257], ["O", 0.0862, 0.9557, 0.5043], ["O", 0.5677, 0.023, 0.4397], ["O", 0.1162, 0.3586, 0.4636], ["O", 0.8582, 0.1563, 0.6001], ["Ti", 0.7653, 0.8371, 0.5477], ["O", 0.8393, 0.6155, 0.5085], ["O", 0.4284, 0.0102, 0.6371], ["Al", 0.4443, 0.117, 0.6917], ["O", 0.6105, 0.7011, 0.4181], ["Ti", 0.1075, 0.9016, 0.2764], ["O", 0.2539, 0.8093, 0.5897], ["O", 0.4969, 0.2517, 0.6507], ["O", 0.8024, 0.9245, 0.6582], ["O", 0.6896, 0.4911, 0.6157], ["O", 0.7695, 0.1779, 0.3054], ["O", 0.1339, 0.4172, 0.3682], ["Al", 0.8149, 0.0737, 0.6602], ["Ti", 0.6987, 0.8385, 0.38], ["O", 0.4196, 0.7541, 0.4217], ["Ti", 0.9419, 0.8115, 0.8049], ["O", 0.2664, 0.2734, 0.3638], ["O", 0.1394, 0.5411, 0.6756], ["O", 0.5782, 0.6569, 0.7839], ["O", 0.5319, 0.2183, 0.4711], ["O", 0.1404, 0.357, 0.7357], ["O", 0.1841, 0.5993, 0.5169], ["O", 0.914, 0.9872, 0.5663], ["O", 0.0464, 0.057, 0.6635], ["Ti", 0.47, 0.334, 0.4829], ["O", 0.6866, 0.4305, 0.7281], ["Al", 0.1497, 0.1111, 0.3617], ["Ti", 0.6575, 0.4325, 0.3588], ["O", 0.0518, 0.7904, 0.3298], ["O", 0.3551, 0.4756, 0.4126], ["Al", 0.6823, 0.0089, 0.2992], ["Al", 0.7236, 0.5396, 0.6778], ["O", 0.031, 0.9224, 0.7571], ["Al", 0.4179, 0.3976, 0.3734], ["O", 0.9635, 0.5928, 0.5916], ["O", 0.7515, 0.2189, 0.483], ["Al", 0.6896, 0.6136, 0.8087], ["Al", 0.5417, 0.3688, 0.7633], ["O", 0.3537, 0.6498, 0.6042], ["Ti", 0.1804, 0.8594, 0.3972], ["O", 0.8228, 0.8149, 0.346], ["O", 0.5248, 0.3898, 0.418], ["O", 0.4676, 0.0078, 0.7346], ["O", 0.479, 0.1337, 0.3616], ["O", 0.3539, 0.7881, 0.69], ["O", 0.2069, 0.1946, 0.739], ["O", 0.5932, 0.8208, 0.8734], ["O", 0.8857, 0.2449, 0.3987], ["O", 0.5757, 0.123, 0.5564], ["Ti", 0.1295, 0.5521, 0.353], ["Ti", 0.4131, 0.0182, 0.3127], ["O", 0.7566, 0.9442, 0.2567], ["O", 0.9944, 0.7875, 0.4214], ["Ti", 0.5493, 0.91, 0.7149], ["Al", 0.6807, 0.7664, 0.6488], ["O", 0.96, 0.4662, 0.4687], ["Al", 0.4339, 0.0688, 0.7904], ["O", 0.8985, 0.1373, 0.4904], ["O", 0.5535, 0.7597, 0.6871], ["O", 0.4463, 0.4563, 0.6115], ["O", 0.8259, 0.0186, 0.3374], ["Al", 0.1923, 0.9831, 0.8598], ["O", 0.7911, 0.3579, 0.5601], ["Al", 0.9658, 0.1513, 0.5524], ["O", 0.1298, 0.6557, 0.4081], ["Ti", 0.9607, 0.9261, 0.6236], ["O", 0.9656, 0.4613, 0.3248], ["O", 0.0785, 0.7456, 0.5067], ["O", 0.4724, 0.2066, 0.753], ["O", 0.7029, 0.3097, 0.3908], ["O", 0.6807, 0.9293, 0.5265], ["Al", 0.3089, 0.6326, 0.6695], ["O", 0.6265, 0.906, 0.7709], ["O", 0.6028, 0.3746, 0.536], ["Al", 0.1904, 0.0433, 0.7458], ["O", 0.534, 0.9973, 0.2837], ["Ti", 0.7192, 0.0436, 0.4805], ["Al", 0.8883, 0.3137, 0.5929], ["O", 0.2755, 0.011, 0.2787], ["O", 0.2963, 0.0191, 0.5448], ["Al", 0.5186, 0.6081, 0.7216], ["O", 0.42, 0.8694, 0.5233], ["O", 0.6029, 0.4549, 0.8186], ["O", 0.3008, 0.2208, 0.4691], ["Al", 0.8867, 0.9423, 0.2956], ["O", 0.2705, 0.0117, 0.6958], ["Al", 0.0851, 0.6236, 0.4733], ["O", 0.9416, 0.1955, 0.6961], ["O", 0.7802, 0.7838, 0.8259], ["O", 0.6005, 0.7179, 0.5856], ["O", 0.1158, 0.7443, 0.6786], ["Al", 0.4239, 0.8815, 0.4559], ["O", 0.0473, 0.8388, 0.8532], ["Al", 0.0893, 0.1945, 0.6976], ["Al", 0.155, 0.4414, 0.5212], ["O", 0.4166, 0.6635, 0.5115], ["Ti", 0.4502, 0.5805, 0.5659], ["H", 0.8851, 0.8092, 0.2223], ["H", 0.7477, 0.4239, 0.2712], ["H", 0.0424, 0.7081, 0.2254], ["H", 0.7298, 0.9106, 0.223], ["H", 0.1908, 0.1779, 0.8624], ["H", 0.4515, 0.028, 0.8716], ["H", 0.5594, 0.8765, 0.8758], ["H", 0.3298, 0.0279, 0.926]]}, "definitions": "The barrier for holes is the channel's valence edge less the insulator's, and that for electrons is the insulator's conduction edge less the channel's. By our own rule, the glass's valence edge passes over one filled level for every 20 anions, which in oxides usually puts it 0.2 to 0.7 eV under the highest, and with nitrogen can put it further. Its conduction edge passes over up to as many empty levels that are spread over fewer than ten atoms.", "run_times": ["r²SCAN and HSE06 on the channel in our DFT code, 2 runs (3 to 12 atoms): 17 to 235 s each on 16 vCPUs (AMD EPYC, Intel Xeon).", "melt, quench and vibrations of the glass with PET-MAD, 6 runs (116 atoms): 2,642 to 3,675 s each on 4 vCPUs (AMD EPYC).", "r²SCAN relaxation of the glass in our DFT code, 6 runs (116 atoms): 158 to 396 s each on 16 vCPUs (AMD EPYC, Intel Xeon).", "levels of the glass in our DFT code, once with HSE06 and twice with dielectric-dependent PBE0, 6 runs (116 atoms): 231 to 496 s each on 16 vCPUs (AMD EPYC, Intel Xeon).", "melt and quench of the film with PET-MAD, 16 runs (166 atoms): 1,756 to 3,753 s each on 4 vCPUs (AMD EPYC, Intel Xeon).", "relaxation of the sheet on the film with PET-MAD and D3, 16 runs (202 atoms): 472 to 1,254 s each on 4 vCPUs (AMD EPYC).", "r²SCAN+rVV10 relaxation of the stack in our DFT code, 16 runs (202 atoms): 132 to 558 s each on 16 vCPUs (AMD EPYC, Intel Xeon)."]}